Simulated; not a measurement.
{"formula": "RhCuAg", "space_group": "P4/nmm", "property": "electric field gradients and quadrupole couplings", "method": {"name": "r²SCAN", "program": "dft", "known_error": "In our tests on 74 crystals, 83 quadrupole couplings of various elements lay typically 10% from the measured ones, and within 25% four times in five, though small ones can be far off."}, "notes": ["The gradients are for atoms at rest. Vzz is the tensor's principal value of largest size. A coupling is the size of eQVzz/h, for the isotope's tabulated quadrupole moment Q (Stone, IAEA, INDC(NDS)-0833, 2021)."], "caution": "Some of these results are doubtful; see the notes after them.", "structure": {"origin_choice": 2, "cell": {"a": 2.748, "c": 11.26}, "sites": [["Rh", "2c", 0.25, 0.25, 0.0784], ["Cu", "2c", 0.25, 0.25, 0.7659], ["Ag", "2c", 0.25, 0.25, 0.402]], "relaxed_in": "r²SCAN", "starting_structure": "a calculated one from the Alexandria database"}, "values": {"sites": {"Rh": {"Vzz_1e21_V_per_m2": -1.83, "asymmetry": 0.0}, "Cu": {"Vzz_1e21_V_per_m2": 0.26, "asymmetry": 0.0, "Vzz_axis": "along c", "isotope": "63Cu", "quadrupole_coupling_size_MHz": 1.37, "highest_NQR_line_MHz": 0.686}, "Ag": {"Vzz_1e21_V_per_m2": 0.98, "asymmetry": 0.0}}}, "ground_state": {"method": "r²SCAN", "program": "dft", "energy_above_hull_meV_per_atom": 70, "magnetic_order": "none"}, "notes_on_the_results": {"notes": ["By Löwdin's projections, Cu's d orbitals hold 9.77 electrons, and dxy + dx²−y² − (dxz + dyz)/2 − dz² is +0.01, with z along the axis of Vzz. These counts move charge from anions to cations, so they compare only between sites with like neighbours, and to about 0.03 electron. A positive imbalance makes Vzz more positive, but uneven p orbitals, which aren't counted, often outweigh it.", "At Rh and Ag, a coarser mesh of k-points may change the gradient by up to a quarter, or by 0.04 × 10²¹ V/m² where it is small."]}, "run_times": {"this_property": ["r²SCAN single point with electric field gradients (6 atoms, 4,410 k-points): 15 s on 16 vCPUs (AMD EPYC).", "r²SCAN single point with electric field gradients (6 atoms, 2,048 k-points): 30 s on 4 vCPUs (AMD EPYC).", "r²SCAN single point (6 atoms, 972 k-points): 23 s on 4 vCPUs (AMD EPYC).", "Together these used 7.5 vCPU-minutes."]}}